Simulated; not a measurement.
{"formula": "Ba2RhTaO6", "space_group": "P6_3/mmc", "property": "electric field gradients and quadrupole couplings", "method": {"name": "r²SCAN", "program": "dft", "known_error": "In our tests on 74 crystals, 83 quadrupole couplings of various elements lay typically 10% from the measured ones, and within 25% four times in five, though small ones can be far off."}, "notes": ["The gradients are for atoms at rest. Vzz is the tensor's principal value of largest size. A coupling is the size of eQVzz/h, for the isotope's tabulated quadrupole moment Q (Stone, IAEA, INDC(NDS)-0833, 2021). A site's number counts its element's sites in the structure's order.", "Spin–orbit coupling is left out, which can move the gradients at and beside Ta. In our tests it moved some heavy elements' by next to nothing, and Bi's in Bi₂Se₃ by over half.", "The remaining notes are on the crystal's structure and ground state.", "In our tests on compounds of Rh, Ir, Pd, Pt or Au with oxygen or a halogen, the gap in r²SCAN was typically 30 to 50% narrower than HSE06's, which may itself be too wide."], "values": {"sites": {"Ba1": {"Vzz_1e21_V_per_m2": -1.05, "asymmetry": 0.0, "isotope": "137Ba", "quadrupole_coupling_size_MHz": 6.01, "highest_NQR_line_MHz": 3.0}, "Ba2": {"Vzz_1e21_V_per_m2": 7.16, "asymmetry": 0.0, "isotope": "137Ba", "quadrupole_coupling_size_MHz": 40.8, "highest_NQR_line_MHz": 20.4}, "Ba3": {"Vzz_1e21_V_per_m2": 2.78, "asymmetry": 0.0, "isotope": "137Ba", "quadrupole_coupling_size_MHz": 15.9, "highest_NQR_line_MHz": 7.93}, "Rh": {"Vzz_1e21_V_per_m2": 1.6, "asymmetry": 0.0}, "Ta": {"Vzz_1e21_V_per_m2": 4.27, "asymmetry": 0.0, "isotope": "181Ta", "quadrupole_coupling_size_MHz": 327, "highest_NQR_line_MHz": 70.1}, "O1": {"Vzz_1e21_V_per_m2": 2.56, "asymmetry": 0.04, "Vzz_axis": "towards a neighbouring Ta", "isotope": "17O", "quadrupole_coupling_size_MHz": 1.59, "highest_NQR_line_MHz": 0.475}, "O2": {"Vzz_1e21_V_per_m2": -11.0, "asymmetry": 0.18, "Vzz_axis": "at right angles to c", "isotope": "17O", "quadrupole_coupling_size_MHz": 6.82, "highest_NQR_line_MHz": 2.03}, "O3": {"Vzz_1e21_V_per_m2": 5.58, "asymmetry": 0.04, "Vzz_axis": "along its bonds to Rh and Ta", "isotope": "17O", "quadrupole_coupling_size_MHz": 3.46, "highest_NQR_line_MHz": 1.04}}}, "structure": {"cell": {"a": 5.759, "c": 19.156}, "sites": [["Ba", "2a", 0, 0, 0], ["Ba", "2c", "1/3", "2/3", 0.25], ["Ba", "4f", "1/3", "2/3", 0.6399], ["Rh", "4e", 0, 0, 0.1795], ["Ta", "4f", "1/3", "2/3", 0.0627], ["O", "6g", 0.5, 0, 0], ["O", "6h", 0.8487, 0.6974, 0.25], ["O", "12k", 0.1716, 0.3432, 0.1186]], "relaxed_in": "r²SCAN", "starting_structure": "a guess, made by putting other elements into another crystal's structure, and relaxing or resizing it with learned potentials"}, "ground_state": {"method": "r²SCAN", "program": "dft", "energy_above_hull_meV_per_atom": 0, "magnetic_order": "none"}, "notes_on_the_results": {"notes": ["By Löwdin's projections, O1's p orbital along the axis of Vzz holds 1.62 electrons, and the two across it 1.69 each on average; O2's p orbital along the axis of Vzz holds 1.81 electrons, and the two across it 1.54 each on average; O3's p orbital along the axis of Vzz holds 1.56 electrons, and the two across it 1.69 each on average. These counts move charge from anions to cations, so they compare only between sites with like neighbours, and to about 0.03 electron. In our tests such counts followed large changes of a gradient, but not always those of about 10%."]}, "run_times": {"this_property": ["r²SCAN single point with electric field gradients (40 atoms, 98 k-points): 12 s on 16 vCPUs (AMD EPYC).", "r²SCAN single point (40 atoms, 98 k-points): 22 s on 16 vCPUs (AMD EPYC).", "Together these used 9.1 vCPU-minutes."]}}